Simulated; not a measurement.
{"formula": "Tm", "space_group": "R-3m", "property": "magnetic moments under pressure", "method": {"name": "r²SCAN, from cells of slightly less and more volume with the shape and atoms relaxed, at 0 K", "program": "our DFT code", "known_error": "In our tests of r²SCAN on three strongly magnetic metals, the net moment's fall with pressure was within 12% of the measured one in two of them, but three times too small in YFe₂, and in 29 crystals whose d ln m/d ln V was 1 or more, another meta-GGA found no magnetic order in half, and typically differed by a factor of two in the rest; none of those tests used our PAW files with 4f in the core."}, "notes": ["The remaining notes are on the crystal's structure and ground state.", "A real form can lie above another if it is made at high pressure or temperature. DFT can also misrank two forms, as r²SCAN puts rutile above anatase, and hcp Co above bcc.", "Tm is calculated as trivalent, with its 4f electrons held in the core, so their moment and levels are left out. Its PAW file is pslibrary's, regenerated with an added f projector that was set by agreement with VASP.", "r²SCAN can give a metal moments that are too large, or that the real one lacks, and can choose the wrong order."], "structure": {"cell": {"a": 3.521, "c": 25.39}, "sites": [["Tm", "3a", 0, 0, 0], ["Tm", "6c", 0, 0, 0.2222]], "relaxed_in": "r²SCAN", "starting_structure": "a calculated one from the Materials Project"}, "values": {"log_moment_slope_with_log_volume": 0.49, "hydrostatic_bulk_modulus_GPa": 45.3}, "measured": ["Measured on Tm (P63/mmc): bulk modulus 44.4 GPa (300 K).", "Measured on Tm (hexagonal, P63/mmc): bulk modulus 44.5 GPa.", "Measured on Tm (P63/mmc): bulk modulus 44.5 GPa (CRC handbook value)."], "ground_state": {"method": "r²SCAN", "program": "our DFT code", "energy_above_hull_meV_per_atom": 6, "magnetic_order_without_4f_moments": "antiferromagnetic"}, "notes_on_the_results": {"notes": ["With 2% less and more volume (steps of 0.02 in ln V), and the shape and atoms relaxed, in the same magnetic order, the pressure changes by +0.93 and −0.88 GPa, which is a bulk modulus of 45.3 GPa. Each 1% of volume changes a by 0.31% and c by 0.37%.", "The integral of the spin density's size, which is 0.51 μB per atom, changes by −1.06% when squeezed and by +0.90% when stretched, so d ln m/d ln V is 0.49.", "The remaining notes are on the crystal's structure and ground state.", "The crystal lies 6 meV per atom above another structure of this formula, a measured one (COD 1540058) in space group P6_3/mmc."]}, "run_times": {"this_property": ["Our DFT code, r²SCAN relaxation in a fixed cell, 5 runs (3 atoms, 2,700 k-points, spin-polarised): from 28 s (1 step) to 46 s (3 steps) on 16 vCPUs (AMD EPYC), summing to 3.2 min."]}}